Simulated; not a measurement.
{"formula": "Nb2AlC", "space_group": "P6_3/mmc", "property": "the elastic constants, and the bulk, shear and Young's moduli", "method": {"name": "small strains, starting from the crystal as relaxed in BEEF-vdW", "program": "VASP 6.6.1", "run_in": "BEEF-vdW", "as_run": ["VASP strained the relaxed crystal, in BEEF-vdW."], "in_general": "The cell is strained slightly along each independent direction, its atoms are relaxed, and the elastic constants are read from the stresses, in the ground state's own method and magnetic order. The moduli are Hill's means for a dense polycrystal at 0 K. They say how a perfect crystal gives at first, and nothing of when it yields or breaks. Our DFT code, VASP or ABINIT gives the forces and stresses, and our own scripts fit the constants to them. Outside our DFT code they also relax the atoms, and they correct VASP's stress for its cutoff."}, "notes": ["VASP strained the relaxed crystal, in BEEF-vdW."], "structure": {"cell": {"a": 3.115, "c": 13.951}, "sites": [["Nb", "4f", "1/3", "2/3", 0.5894], ["Al", "2c", "1/3", "2/3", 0.25], ["C", "2a", 0, 0, 0]], "relaxed_in": "BEEF-vdW", "starting_structure": "a calculated one from the Materials Project"}, "values": {"bulk_modulus_in_GPa": 176, "shear_modulus_in_GPa": 116, "Young's_modulus_in_GPa": 285}, "notes_on_the_results": {"notes": ["Elastic constants in GPa (atoms relaxed under strains of about 2%, x along a and y in the plane of a and b): C₁₁ = 313, C₁₂ = 94.6, C₁₃ = 119, C₃₃ = 297, C₄₄ = 141.", "A polycrystal, by Hill's mean: bulk modulus 176 GPa, shear modulus 116 GPa, Young's modulus 285 GPa, Poisson's ratio 0.23."]}, "run_times": {"this_calculation": ["The learned potential PET-OMat, finite-difference Hessian to precondition DFT's relaxation, 4 runs (8 atoms): 6 to 7 s each on 4 vCPUs (AMD EPYC), summing to 25 s.", "VASP, BEEF-vdW relaxation in a fixed cell for the elastic constants, 4 runs (8 atoms, 2,420 k-points): from 5.5 min (2 steps) to 22 min (3 steps) on 16 vCPUs, summing to 52 min.", "Together these used 14 vCPU-hours."]}}